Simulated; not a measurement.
{"formula": "LaPdBi", "space_group": "F-43m", "property": "self-trapping of a carrier as a small polaron", "of": {"carrier": "electron"}, "method": {"name": "r²SCAN+rVV10 supercell at one k-point, searched from several distortions in PBEsol, with the carrier's self-interaction avoided by taking its energy from an orbital of the distorted, neutral cell and its forces from a run with a twentieth of it", "program": "VASP 6.6.1, with our DFT code for the permittivities", "known_error": "In 34 cases in oxides and halides, of which only three were free holes, it agreed with measurement on whether a carrier traps itself."}, "notes": ["The values leave out spin–orbit coupling.", "The remaining notes are on the crystal's structure and ground state.", "The ground state's two gaps alone don't show whether spin–orbit coupling has inverted the bands.", "Without spin–orbit coupling, the gap in r²SCAN+rVV10 of a compound of Pb, Bi or Po can be far wider than the real one, as it is in PbTe and Bi₂Te₃.", "With spin–orbit coupling a gap in r²SCAN+rVV10 is usually too narrow, unless the bands are inverted, so it needn't be nearer the real one than the gap without."], "values": {"trapping_energy_eV": 0.0}, "structure": {"cell": {"a": 6.888}, "sites": [["La", "4a", 0, 0, 0], ["Pd", "4c", 0.25, 0.25, 0.25], ["Bi", "4b", 0.5, 0.5, 0.5]], "relaxed_in": "r²SCAN+rVV10", "starting_structure": "a calculated one from the Materials Project"}, "ground_state": {"method": "r²SCAN+rVV10", "program": "our DFT code", "energy_above_hull_meV_per_atom": 0, "magnetic_order": "none"}, "notes_on_the_results": {"notes": ["The supercell has 48 atoms, and its images lie 11.9 Å apart. In that cell, at one mean-value k-point, away from Γ, VASP relaxed two starting distortions with PBEsol, in which none bound the electron, and then the likeliest of them with r²SCAN+rVV10. In r²SCAN+rVV10, at that k-point, the undistorted cell's lowest empty orbital is 52% on Pd, 32% on La and 16% on Bi, counting only what lies within spheres about the atoms, which would miss much of it if it is s-like.", "No self-trapped electron was found. From the likeliest starting structure it spread too far to count as localised in both functionals, even when the forces that it exerts on the atoms were artificially increased. So the trapping energy is given as 0. A large polaron, wider than the cell, isn't ruled out.", "A starting distortion around a single atom was calculated for Pd and La, and for no other element. Much of the conduction-band bottom lies on La, whose 4f levels r²SCAN+rVV10 puts too low, so the result is less certain than usual."]}, "run_times": {"this_property": ["Our DFT code, r²SCAN single point, 2 runs (3 atoms): 5 s (5×5×5 k-mesh) and 5 s (8×8×8 k-mesh) on 4 vCPUs (AMD EPYC).", "Our DFT code, r²SCAN single point with band energies, 2 runs (3 atoms, 7×7×7 k-mesh): 4 s (bands at 8 k-points) and 7 s (bands at 69 k-points) on 4 vCPUs (AMD EPYC).", "Our DFT code, r²SCAN DFPT Γ-point phonons, permittivity and Born charges with their ground state (3 atoms, 8×8×8 k-mesh, 12×12×12 k-mesh for the density and further k-points of its own for the field's response): 52 s on 4 vCPUs (Intel Xeon)."]}}